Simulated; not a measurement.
{"material": "Rh(111) on MoSi₂(110) (molybdenum disilicide structure)", "family": "metal films on ceramics with which they would react", "design": {"metal": "Rh(111)", "substrate": "MoSi2(110)"}, "interface": "Rh(111) on MoSi₂(110) (molybdenum disilicide structure)", "metal_structure": "fcc", "model": "A clean film on a clean face, at 0 K. It is strained to a common cell with at least six of its atoms to a layer, and never to a smaller one or a multiple of that, even where the two lattices match, so it usually meets the face at many different sites. The work of adhesion is the work to part them, or twice the metal's surface energy if that is less. The contact angle follows from it by the Young–Dupré equation.", "method": "r²SCAN+rVV10 with PAW at 450 eV, in the DFT code. The learned potential PET-MAD searched for the face's reconstruction and the film's placing, and DFT relaxed the lowest that it found, with the ceramic's lower half held and the film's outer layers rigid. There is no dipole correction. Each material's crystal and surface energy, and an insulator's band edges, were calculated once beforehand, and aren't among this design's timed runs.", "check_against_measurements": {"summary": "This method failed its check. On 45 pairs that would react, changes in the work of adhesion were 1.3 J/m² from those of liquid drops, mostly read at second hand, where 0.45 was allowed and predicting none gives 0.94. Under half of the large changes had the right sign. The drops' works were divided by 0.78, for temperature. A real drop lies on the products of its reaction, while this film lies on the unreacted crystal. The angle was not scored, and the height and any barrier are unchecked.", "properties": {}}, "work_of_adhesion_J_per_m2": 5.17, "work_to_part_J_per_m2": 5.17, "work_to_part_before_sides_relax_J_per_m2": 5.46, "work_to_part_by_PET_MAD_J_per_m2": 4.34, "given_back_as_sides_relax_J_per_m2": {"film": 0.22, "ceramic": 0.07}, "contact_angle_degrees": 21, "metal_surface_energy_J_per_m2": 2.67, "ceramic_surface_energy_mean_of_both_faces_J_per_m2": 2.56, "first_layer_above_highest_ceramic_atom_angstrom": 2.0, "first_layer_to_nearest_ceramic_atom": {"Rh–Mo": {"least_angstrom": 2.59, "mean_angstrom": 2.71, "film_atoms": 17, "film_atoms_near_the_least": 17, "near_means_within_angstrom": 0.35}, "Rh–Si": {"least_angstrom": 2.34, "mean_angstrom": 2.48, "film_atoms": 17, "film_atoms_near_the_least": 17, "near_means_within_angstrom": 0.35}}, "in_the_top_angstrom_of_a_cell_of_the_bare_face": "2 Si and 1 Mo", "area_angstrom2": 105.9, "film_principal_strains": [0.0596, -0.0536], "angle_as_laid_between_film_shortest_in_plane_bond_and_face_shortest_repeat_degrees": 24.5, "k_mesh": [6, 1, 1], "crystals": ["MoSi₂ is indexed in I4/mmm, with a = 3.197 Å, c = 7.811 Å, as DFT relaxed it. It started from the Crystallography Open Database's entry 1010282, which PET-MAD relaxed first."], "structure_relaxed_by_PET_MAD": {"cell_angstrom": [[4.513, 0.0, 0.0], [-0.049, 23.477, 0.0], [0.0, 0.0, 26.499]], "elements": ["Mo", "Mo", "Mo", "Mo", "Mo", "Mo", "Si", "Si", "Si", "Si", "Si", "Si", "Si", "Si", "Si", "Si", "Si", "Si", "Mo", "Mo", "Mo", "Mo", "Mo", "Mo", "Si", "Si", "Si", "Si", "Si", "Si", "Si", "Si", "Si", "Si", "Si", "Si", "Mo", "Mo", "Mo", "Mo", "Mo", "Mo", "Si", "Si", "Si", "Si", "Si", "Si", "Si", "Si", "Si", "Si", "Si", "Si", "Mo", "Mo", "Mo", "Mo", "Mo", "Mo", "Si", "Si", "Si", "Si", "Si", "Si", "Si", "Si", "Si", "Si", "Si", "Si", "Rh", "Rh", "Rh", "Rh", "Rh", "Rh", "Rh", "Rh", "Rh", "Rh", "Rh", "Rh", "Rh", "Rh", "Rh", "Rh", "Rh", "Rh", "Rh", "Rh", "Rh", "Rh", "Rh", "Rh", "Rh", "Rh", "Rh", "Rh", "Rh", "Rh", "Rh", "Rh", "Rh", "Rh", "Rh", "Rh", "Rh", "Rh", "Rh", "Rh", "Rh", "Rh", "Rh", "Rh", "Rh", "Rh", "Rh", "Rh", "Rh", "Rh", "Rh", "Rh", "Rh", "Rh", "Rh", "Rh", "Rh", "Rh", "Rh", "Rh", "Rh", "Rh", "Rh", "Rh", "Rh", "Rh", "Rh", "Rh"], "positions_angstrom": [[3.349, 17.607, 5.577], [1.085, 21.52, 5.577], [3.366, 9.782, 5.577], [1.101, 13.694, 5.577], [3.382, 1.956, 5.577], [1.118, 5.869, 5.577], [1.104, 18.92, 5.5], [3.352, 22.833, 5.5], [1.121, 11.095, 5.5], [3.369, 15.008, 5.5], [1.137, 3.269, 5.5], [3.385, 7.182, 5.5], [1.079, 16.296, 5.5], [3.327, 20.208, 5.5], [1.095, 8.47, 5.5], [3.344, 12.383, 5.5], [1.112, 0.644, 5.5], [3.36, 4.557, 5.5], [-0.033, 15.651, 7.746], [2.215, 19.564, 7.746], [-0.016, 7.826, 7.746], [2.232, 11.738, 7.746], [0.0, 0.0, 7.746], [2.248, 3.913, 7.746], [2.234, 16.963, 7.746], [-0.031, 20.876, 7.746], [2.25, 9.137, 7.746], [-0.014, 13.05, 7.746], [2.266, 1.312, 7.746], [0.002, 5.224, 7.746], [4.461, 18.252, 7.746], [2.197, 22.165, 7.746], [4.478, 10.427, 7.746], [2.213, 14.339, 7.746], [4.494, 2.601, 7.746], [2.23, 6.514, 7.746], [3.358, 17.592, 10.002], [1.087, 21.506, 10.015], [3.352, 9.801, 10.017], [1.096, 13.703, 9.999], [3.376, 1.952, 10.037], [1.105, 5.883, 10.032], [1.098, 18.905, 9.987], [3.344, 22.818, 10.006], [1.106, 11.095, 10.0], [3.365, 15.002, 9.996], [1.127, 3.274, 10.029], [3.361, 7.192, 10.019], [1.09, 16.297, 9.998], [3.349, 20.207, 9.997], [1.101, 8.491, 10.008], [3.352, 12.394, 9.989], [1.118, 0.637, 10.029], [3.362, 4.571, 10.018], [-0.034, 15.643, 12.203], [2.224, 19.522, 12.159], [-0.031, 7.869, 12.19], [2.24, 11.772, 12.176], [-0.076, 23.437, 12.222], [2.26, 3.92, 12.232], [2.279, 16.888, 12.25], [-0.013, 20.789, 12.387], [2.201, 9.214, 12.325], [0.011, 13.011, 12.243], [2.231, 1.331, 12.31], [-0.064, 5.33, 12.261], [4.482, 18.249, 12.268], [2.254, 22.04, 12.241], [4.46, 10.509, 12.332], [2.178, 14.405, 12.244], [4.528, 2.53, 12.291], [2.207, 6.578, 12.412], [4.425, 1.268, 14.499], [2.024, -0.14, 14.161], [4.66, 3.956, 14.147], [2.266, 2.553, 14.501], [4.927, 6.651, 14.448], [2.547, 5.342, 14.494], [0.664, 9.454, 14.354], [2.813, 8.079, 14.352], [0.889, 12.226, 14.452], [3.037, 10.804, 14.461], [1.131, 14.982, 14.5], [3.28, 13.632, 14.148], [1.35, 17.768, 14.198], [3.47, 16.396, 14.516], [1.672, 20.618, 14.435], [3.728, 19.151, 14.414], [4.076, 21.94, 14.476], [1.37, 1.258, 16.68], [3.491, -0.107, 16.656], [1.629, 4.024, 16.662], [3.784, 2.69, 16.662], [1.921, 6.809, 16.663], [4.031, 5.401, 16.67], [2.165, 9.534, 16.646], [4.303, 8.172, 16.654], [2.456, 12.339, 16.629], [4.569, 10.936, 16.66], [2.696, 15.076, 16.661], [4.811, 13.688, 16.647], [2.945, 17.867, 16.664], [0.578, 16.494, 16.637], [3.186, 20.604, 16.667], [0.818, 19.235, 16.625], [1.079, 22.024, 16.659], [2.929, 1.318, 18.812], [0.543, -0.063, 18.812], [3.189, 4.08, 18.812], [0.802, 2.699, 18.812], [3.448, 6.842, 18.812], [1.062, 5.461, 18.812], [3.708, 9.604, 18.812], [1.322, 8.223, 18.812], [3.968, 12.366, 18.812], [1.581, 10.985, 18.812], [4.227, 15.128, 18.812], [1.841, 13.747, 18.812], [4.487, 17.89, 18.812], [2.101, 16.509, 18.812], [4.746, 20.652, 18.812], [2.36, 19.271, 18.812], [2.62, 22.033, 18.812], [4.433, 1.318, 20.999], [2.047, -0.063, 20.999], [4.693, 4.08, 20.999], [2.307, 2.699, 20.999], [4.952, 6.842, 20.999], [2.566, 5.461, 20.999], [0.7, 9.604, 20.999], [2.826, 8.223, 20.999], [0.959, 12.366, 20.999], [3.086, 10.985, 20.999], [1.219, 15.128, 20.999], [3.345, 13.747, 20.999], [1.478, 17.89, 20.999], [3.605, 16.509, 20.999], [1.738, 20.652, 20.999], [3.864, 19.271, 20.999], [4.124, 22.033, 20.999]]}, "structure_relaxed_by_DFT": {"cell_angstrom": [[4.513, 0.0, 0.0], [-0.049, 23.477, 0.0], [0.0, 0.0, 26.499]], "elements": ["Mo", "Mo", "Mo", "Mo", "Mo", "Mo", "Si", "Si", "Si", "Si", "Si", "Si", "Si", "Si", "Si", "Si", "Si", "Si", "Mo", "Mo", "Mo", "Mo", "Mo", "Mo", "Si", "Si", "Si", "Si", "Si", "Si", "Si", "Si", "Si", "Si", "Si", "Si", "Mo", "Mo", "Mo", "Mo", "Mo", "Mo", "Si", "Si", "Si", "Si", "Si", "Si", "Si", "Si", "Si", "Si", "Si", "Si", "Mo", "Mo", "Mo", "Mo", "Mo", "Mo", "Si", "Si", "Si", "Si", "Si", "Si", "Si", "Si", "Si", "Si", "Si", "Si", "Rh", "Rh", "Rh", "Rh", "Rh", "Rh", "Rh", "Rh", "Rh", "Rh", "Rh", "Rh", "Rh", "Rh", "Rh", "Rh", "Rh", "Rh", "Rh", "Rh", "Rh", "Rh", "Rh", "Rh", "Rh", "Rh", "Rh", "Rh", "Rh", "Rh", "Rh", "Rh", "Rh", "Rh", "Rh", "Rh", "Rh", "Rh", "Rh", "Rh", "Rh", "Rh", "Rh", "Rh", "Rh", "Rh", "Rh", "Rh", "Rh", "Rh", "Rh", "Rh", "Rh", "Rh", "Rh", "Rh", "Rh", "Rh", "Rh", "Rh", "Rh", "Rh", "Rh", "Rh", "Rh", "Rh", "Rh", "Rh"], "positions_angstrom": [[3.349, 17.607, 5.577], [1.085, 21.52, 5.577], [3.366, 9.782, 5.577], [1.101, 13.694, 5.577], [3.382, 1.956, 5.577], [1.118, 5.869, 5.577], [1.104, 18.92, 5.5], [3.352, 22.833, 5.5], [1.121, 11.095, 5.5], [3.369, 15.008, 5.5], [1.137, 3.269, 5.5], [3.385, 7.182, 5.5], [1.079, 16.296, 5.5], [3.327, 20.208, 5.5], [1.095, 8.47, 5.5], [3.344, 12.383, 5.5], [1.112, 0.644, 5.5], [3.36, 4.557, 5.5], [-0.033, 15.651, 7.746], [2.215, 19.564, 7.746], [-0.016, 7.826, 7.746], [2.232, 11.738, 7.746], [0.0, 0.0, 7.746], [2.248, 3.913, 7.746], [2.234, 16.963, 7.746], [-0.031, 20.876, 7.746], [2.25, 9.137, 7.746], [-0.014, 13.05, 7.746], [2.266, 1.312, 7.746], [0.002, 5.224, 7.746], [4.461, 18.252, 7.746], [2.197, 22.165, 7.746], [4.478, 10.427, 7.746], [2.213, 14.339, 7.746], [4.494, 2.601, 7.746], [2.23, 6.514, 7.746], [3.356, 17.586, 9.991], [1.091, 21.502, 10.003], [3.358, 9.802, 9.992], [1.097, 13.7, 9.988], [3.383, 1.95, 10.022], [1.108, 5.878, 10.005], [1.092, 18.9, 9.999], [3.345, 22.813, 10.018], [1.107, 11.09, 10.0], [3.358, 14.993, 9.992], [1.13, 3.275, 10.027], [3.362, 7.194, 10.016], [1.09, 16.295, 9.994], [3.348, 20.196, 10.005], [1.106, 8.489, 10.013], [3.355, 12.393, 9.991], [1.122, 0.63, 10.029], [3.366, 4.569, 10.023], [-0.043, 15.638, 12.204], [2.209, 19.531, 12.175], [-0.01, 7.851, 12.185], [2.248, 11.758, 12.181], [-0.077, 23.453, 12.226], [2.27, 3.92, 12.234], [2.261, 16.893, 12.26], [-0.02, 20.794, 12.388], [2.206, 9.208, 12.324], [0.012, 13.008, 12.254], [2.241, 1.326, 12.314], [-0.059, 5.337, 12.267], [4.469, 18.239, 12.285], [2.254, 22.05, 12.272], [4.462, 10.496, 12.319], [2.174, 14.392, 12.245], [4.54, 2.543, 12.286], [2.218, 6.587, 12.39], [4.406, 1.275, 14.494], [2.009, -0.126, 14.2], [4.648, 3.97, 14.16], [2.255, 2.579, 14.506], [4.916, 6.684, 14.484], [2.521, 5.357, 14.484], [0.638, 9.455, 14.343], [2.818, 8.099, 14.355], [0.907, 12.252, 14.451], [3.034, 10.836, 14.485], [1.133, 15.024, 14.485], [3.27, 13.63, 14.167], [1.374, 17.811, 14.229], [3.489, 16.421, 14.488], [1.679, 20.635, 14.455], [3.732, 19.183, 14.414], [4.077, 21.962, 14.478], [1.358, 1.248, 16.673], [3.506, -0.093, 16.651], [1.633, 4.028, 16.654], [3.782, 2.692, 16.652], [1.925, 6.814, 16.656], [4.012, 5.382, 16.665], [2.158, 9.529, 16.645], [4.304, 8.169, 16.649], [2.447, 12.321, 16.627], [4.581, 10.946, 16.655], [2.703, 15.082, 16.654], [4.812, 13.696, 16.638], [2.944, 17.871, 16.658], [0.562, 16.471, 16.63], [3.179, 20.593, 16.658], [0.83, 19.247, 16.622], [1.081, 22.037, 16.655], [2.934, 1.339, 18.799], [0.548, -0.042, 18.799], [3.194, 4.101, 18.799], [0.808, 2.72, 18.799], [3.454, 6.863, 18.799], [1.067, 5.482, 18.799], [3.713, 9.625, 18.799], [1.327, 8.244, 18.799], [3.973, 12.387, 18.799], [1.587, 11.006, 18.799], [4.232, 15.149, 18.799], [1.846, 13.768, 18.799], [4.492, 17.911, 18.799], [2.106, 16.53, 18.799], [4.752, 20.673, 18.799], [2.366, 19.292, 18.799], [2.625, 22.054, 18.799], [4.438, 1.339, 20.986], [2.052, -0.042, 20.986], [4.698, 4.101, 20.986], [2.312, 2.72, 20.986], [4.958, 6.863, 20.986], [2.572, 5.482, 20.986], [0.705, 9.625, 20.986], [2.831, 8.244, 20.986], [0.964, 12.387, 20.986], [3.091, 11.006, 20.986], [1.224, 15.149, 20.986], [3.35, 13.768, 20.986], [1.484, 17.911, 20.986], [3.61, 16.53, 20.986], [1.743, 20.673, 20.986], [3.87, 19.292, 20.986], [4.129, 22.054, 20.986]]}, "notes_on_the_results": {"warnings": ["The ceramic itself would cleave for less than the work of adhesion, at 5.11 J/m².", "By PET-MAD's energies of known phases, these two would react, by 0.44 eV an atom. This is their contact before any new phase has grown."]}, "run_times": ["search of a film's placings with PET-MAD (140 atoms): 60 s on 16 vCPUs (Intel Xeon).", "r²SCAN+rVV10 relaxation of a slab, 5 runs (68 to 140 atoms): 52 to 1,315 s each on 16 vCPUs (Intel Xeon)."]}